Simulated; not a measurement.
{"formula": "Cu", "space_group": "P6_3/mmc", "property": "orbital make-up of the electronic states", "method": {"name": "r²SCAN, with Löwdin's projections of the states", "program": "our DFT code", "known_error": "In our tests on 61 crystals, our DFT code and VASP agreed within 0.05 eV on a centre and 1 point on a share nine times in ten, but another choice of orbitals often changes a share by 10 to 60% of itself, and typically moves a centre by 0.1 eV, or by 0.3 for an early metal's d and 0.7 for a metal's p."}, "notes": ["Our DFT code projects the states on free atoms' orbitals, made orthogonal by Löwdin's method, and our own script averages over energy, so counts and shares are approximate.", "A shell's centre is the mean energy of the middle 80% of its filled states, over all its element's atoms, and its marks are the means around their 10% and 90% points. Its count includes its share of the bonds, so a formally empty shell has one too.", "Energies are from the Fermi level, and states are counted down to −12 eV. A shell may have gaps between its marks, so its centre is a mean and needn't be a level. Weight in a distant band can pull a mark far out, and the centre too.", "Densities of states are of both spins, and are converged to about 5%, except beside narrow peaks and in dips. Those at the Fermi level are averaged over about 0.1 eV, so beside a steep edge they take in its tail."], "caution": "Some of these results are doubtful; see the notes after them.", "structure": {"cell": {"a": 2.528, "c": 8.272}, "sites": [["Cu", "2a", 0, 0, 0], ["Cu", "2c", "1/3", "2/3", 0.25]], "relaxed_in": "r²SCAN", "starting_structure": "a calculated one from the Alexandria database"}, "values": {"filled_shells": {"Cu 3d": {"electrons_per_atom": 9.8, "centre_eV": -3.02, "lower_mark_eV": -4.6, "upper_mark_eV": -1.8}}, "states_at_the_fermi_level_per_eV_per_atom": 0.3, "mean_states_per_eV_per_atom_in_ranges_from_the_fermi_level": {"−1.5 to 0 eV": 0.34, "−0.3 to 0 eV": 0.3, "0 to 0.3 eV": 0.29, "0 to 1.5 eV": 0.26}, "shares_at_the_fermi_level_percent": {"Cu 3d": 34, "the rest": 66}, "states_at_the_fermi_level_per_eV_per_atom_of_its_element": {"Cu 3d": 0.099}}, "ground_state": {"method": "r²SCAN", "program": "our DFT code", "energy_above_hull_meV_per_atom": 4, "magnetic_order": "none"}, "notes_on_the_results": {"notes": ["Within 1.5 eV of the Fermi level the density of states, per eV and atom and averaged over about 0.1 eV, is highest (0.63) at the lower end of that range. Within 1.5 eV of the Fermi level it is lowest (0.24) at +1.40 eV.", "The rest of the states lies in shells that aren't named, such as most elements' outer s, or in no orbital, as between the atoms. At the Fermi level it is so large that the named shells are a poor description. Most metals' empty p shells aren't projected on, so their neighbours' counts and shares take in part of that weight.", "The remaining notes are on the crystal's structure and ground state.", "r²SCAN puts another form of this element lower, and its energy above the hull is measured from that."]}, "run_times": {"this_property": ["Our DFT code, r²SCAN single point with density of states (4 atoms, 1,280 k-points, 7,200-point k-mesh for the density of states): 16 s on 4 vCPUs (AMD EPYC)."]}}